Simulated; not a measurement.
{"formula": "Li3Nb6O11", "space_group": "P-3m1", "property": "magnetic moments under pressure", "method": {"name": "r²SCAN, from cells of slightly less and more volume with the shape and atoms relaxed, at 0 K", "program": "dft", "known_error": "In our tests of r²SCAN on three strongly magnetic metals, the net moment's fall with pressure was within 12% of the measured one in two of them, but three times too small in YFe₂, and in 29 crystals whose d ln m/d ln V was 1 or more, another meta-GGA found no magnetic order in half, and typically differed by a factor of two in the rest."}, "notes": ["The remaining notes are on the crystal's structure and ground state.", "Without a U, r²SCAN can turn an insulating oxide or halide with moments into a metal.", "r²SCAN can give a metal moments that are too large, or that the real one lacks, and can choose the wrong order."], "caution": "The crystal's structure or ground state is in some doubt; see the notes after the results.", "structure": {"cell": {"a": 6.065, "c": 7.31}, "sites": [["Li", "1a", 0, 0, 0], ["Li", "2d", "1/3", "2/3", 0.0823], ["Nb", "6i", 0.1578, 0.8422, 0.6622], ["O", "2d", "1/3", "2/3", 0.8073], ["O", "3f", 0.5, 0, 0.5], ["O", "6i", 0.1554, 0.8446, 0.1836]], "relaxed_in": "r²SCAN", "starting_structure": "a calculated one from the Materials Project"}, "values": {"log_moment_slope_with_log_volume": 0.01, "hydrostatic_bulk_modulus_GPa": 119}, "ground_state": {"method": "r²SCAN", "program": "dft", "energy_above_hull_meV_per_atom": 121, "magnetic_order": "ferromagnetic", "kind_of_order_is_decided_in_this_method": false}, "notes_on_the_results": {"notes": ["With 2% less and more volume (steps of 0.02 in ln V), and the shape and atoms relaxed, in the same magnetic order, the pressure changes by +2.51 and −2.24 GPa, which is a bulk modulus of 119 GPa. Each 1% of volume changes a by 0.23% and c by 0.54%.", "The integral of the spin density's size, which is 0.15 μB per atom, changes by −0.03% when squeezed and by +0.02% when stretched, so d ln m/d ln V is 0.01. The net moment doesn't change.", "The remaining notes are on the crystal's structure and ground state.", "The magnetic order is undecided, since the lowest states are too close to rank with confidence."]}, "run_times": {"this_property": ["r²SCAN relaxation in a fixed cell, 5 runs (20 atoms, 448 k-points, spin-polarised): from 22 s (1 step) to 52 s (7 steps) on 16 vCPUs (AMD EPYC), summing to 2.9 min."]}}